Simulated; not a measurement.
{"formula": "SrZrO3", "space_group": "Pm-3m", "property": "electric field gradients and quadrupole couplings", "method": {"name": "r²SCAN", "program": "dft", "known_error": "In our tests on 74 crystals, 83 quadrupole couplings of various elements lay typically 10% from the measured ones, and within 25% four times in five, though small ones can be far off."}, "notes": ["The gradients are for atoms at rest. Vzz is the tensor's principal value of largest size. A coupling is the size of eQVzz/h, for the isotope's tabulated quadrupole moment Q (Stone, IAEA, INDC(NDS)-0833, 2021).", "The remaining notes are on the crystal's structure and ground state.", "The gap in r²SCAN is typically 20 to 30% too narrow, by our tests."], "values": {"sites": {"Sr": {"Vzz_1e21_V_per_m2": 0.0}, "Zr": {"Vzz_1e21_V_per_m2": 0.0}, "O": {"Vzz_1e21_V_per_m2": -2.34, "asymmetry": 0.0, "Vzz_axis": "along ⟨100⟩ (towards a neighbouring Zr)", "isotope": "17O", "quadrupole_coupling_size_MHz": 1.45, "highest_NQR_line_MHz": 0.435}}}, "structure": {"cell": {"a": 4.147}, "sites": [["Sr", "1a", 0, 0, 0], ["Zr", "1b", 0.5, 0.5, 0.5], ["O", "3c", 0, 0.5, 0.5]], "relaxed_in": "r²SCAN", "starting_structure": "a calculated one from the Materials Project"}, "ground_state": {"method": "r²SCAN", "program": "dft", "energy_above_hull_meV_per_atom": 51, "magnetic_order": "none"}, "notes_on_the_results": {"notes": ["By Löwdin's projections, O's p orbital along the axis of Vzz holds 1.67 electrons, and the two across it 1.67 each on average. These counts move charge from anions to cations, so they compare only between sites with like neighbours, and to about 0.03 electron. So small an imbalance says little about the gradient.", "The remaining notes are on the crystal's structure and ground state.", "The crystal lies 51 meV per atom above another structure of this formula, a measured one (COD 1528398) in space group Pnma."]}, "run_times": {"this_property": ["r²SCAN single point with electric field gradients (5 atoms, 9×9×9 k-mesh): 4 s on 4 vCPUs (Intel Xeon).", "r²SCAN single point (5 atoms, 9×9×9 k-mesh): 3 s on 4 vCPUs (Intel Xeon).", "Together these used 28 vCPU-seconds."]}}